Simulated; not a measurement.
{"formula": "CaLaPd4Al2", "space_group": "P-6m2", "property": "optical response and colour of a metal", "method": {"name": "r²SCAN", "program": "dft", "known_error": "In our tests on 21 metals, its reflectance near 633 nm missed the measured one by 4 percentage points in the median, but by 19 to 28 in copper, TiN and AuAl₂, and in an earlier test by 38 in VN."}, "notes": ["The spectrum is that of independent particles, without local fields or spin–orbit coupling. The free electrons' damping isn't calculated, but taken as 0.1 eV. The transitions between bands are smeared by 0.1 eV, and their lifetimes, which would smooth peaks and dips, are left out.", "A reflectance is a flat surface's at normal incidence, and the colour is that of its mirror reflection in daylight. They and ε are means over polarisations. The film is free-standing and has that mean ε, and the sunlight is AM1.5G. The sphere is far smaller than the wavelength, and a value for a range is a mean over photon energy. The dip is the lowest clear local minimum from 390 to 750 nm, and its place is only rough.", "r²SCAN misplaces the f levels of La, so the transitions from or to them are unreliable.", "The lowest plasmon is taken as the first energy at which ε₁ rises through zero with an ε₂ under 2, or under 5 if that zero is sharp. The strongest peak of energy loss can lie far higher. Over 8 eV ε₁ often grazes zero, so the plasmon can be many eV wide, and another zero could have counted. Its energy hasn't been tested against measurement."], "structure": {"cell": {"a": 4.363, "c": 9.785}, "sites": [["Ca", "1a", 0, 0, 0], ["La", "1d", "1/3", "2/3", 0.5], ["Pd", "2g", 0, 0, 0.3103], ["Pd", "2h", "1/3", "2/3", 0.1816], ["Al", "2i", "2/3", "1/3", 0.2422]], "relaxed_in": "r²SCAN", "starting_structure": "a calculated one from the Open Quantum Materials Database"}, "values": {"unscreened_plasma_energy_of_free_electrons_eV": 5.05, "least_unscreened_plasma_energy_over_polarisations_eV": 4.26, "polarisation_of_plasmon_and_onset": "across c", "lowest_plasmon_eV": 11.66, "interband_onset_eV": null, "reflectance_percent": {"450 nm": 39, "550 nm": 48, "633 nm": 63, "650 nm": 65}, "permittivity_at_633_nm": {"ε1": -6.0, "ε2": 8.0}, "dip_in_reflectance": {"wavelength_nm": 480, "reflectance_percent": 37}, "interband_ε2": {"0.5 eV": 96, "0.75 eV": 48, "1 eV": 22, "1.25 eV": 12, "1.5 eV": 9.0, "2 eV": 7.6, "3 eV": 9.6, "5 eV": 4.6}, "plasmonic_quality_−ε1/ε2_at_633_nm": 0.74, "colour_CIELAB": {"L*": 76, "a*": 10, "b*": 11, "C*": 15}, "sunlight_absorbed_by_an_opaque_piece_percent": 35, "daylight_through_a_10_nm_film_percent": 48, "width_of_hyperbolic_range_eV": 0.0, "absorption_of_a_small_sphere_in_water_um2_per_um3": {"400 to 700 nm": 27, "700 to 1350 nm": 5.5}, "mean_interband_ε2_from_800_to_2500_nm": 32}, "ground_state": {"method": "r²SCAN", "program": "dft", "energy_above_hull_meV_per_atom": 30, "magnetic_order": "none"}, "notes_on_the_results": {"notes": ["The free electrons' plasma energy is 5.05 eV (5.4 across c and 4.3 along c). The plasmon is given for light polarised across c, where the crystal conducts best. That polarisation's ε₁ first rises through zero at 5.16 eV, but with an ε₂ of 4.9 that is too damped to count as a plasmon. With such a loss a zero counts only if its width is under a fifth of its energy, and this one's width is more than that energy. The lowest zero that is sharp, or has little loss, is the plasmon at 11.66 eV.", "Up to 8 eV, the mean ε₂ of the transitions between bands has a local peak of 9.7 at 3.1 eV. For light polarised across c, the ε₂ of the transitions between bands is already over 1 at 0.3 eV, the lowest energy that is looked at, so no onset is given. A clear window, in which it stays under 1 just above the plasmon, is looked for only where the plasmon lies under 5 eV.", "At 633 nm, by axis, ε is −8.0 + 5.9i across c and −2.0 + 12i along c. Depending on the polarisation, it reflects 69% across c and 49% along c, a contrast of 20 points.", "Between 0.5 and 5 eV, a small sphere of it in water absorbs with its most prominent peak at 2.28 eV, where its cross-section for each volume is 37 μm² per μm³ and ε is −3.1 + 5.9i for the polarisation that absorbs most. By 5 eV that cross-section has risen further, to 79. The sphere's plasmon needs ε₁ near −3.5 and a small ε₂.", "From 5.74 eV to 7.49 eV, ε₁ is negative for one polarisation and positive for another, and that is the widest of several such stretches. But to count as hyperbolic it has to be larger in size than ε₂ in both, and no such range is 0.05 eV wide. Within that stretch it comes nearest at 7.19 eV, where ε is −0.47 + 2.4i across c and 0.77 + 3.9i along c."]}, "run_times": {"this_property": ["r²SCAN single point with independent-particle optics (8 atoms, 500 k-points, 135 bands, k·p interpolation between the k-points): 74 s on 4 vCPUs (AMD EPYC)."]}}